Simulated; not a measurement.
{"formula": "HfAl3", "space_group": "Pm-3m", "property": "relaxed structure and formation energy", "method": {"name": "r²SCAN", "program": "dft", "known_error": "On alloys and other crystals with few anions or none in our tests, it missed measured formation enthalpies by 0.05 eV per atom and volumes by 1.5% on average. Its competing phases and elements may have used one too. Put on one zero, their energies agreed within 0.13 meV per atom in nine of ten, but about one magnetic run in fifty ended in another state."}, "notes": ["A learned potential took the relaxation's first steps, and DFT finished it. No distortion of lower symmetry was looked for, except any that an order of spins or orbitals brings, so the crystal may be unstable against one.", "The values with spin–orbit coupling rest on a further run, with no atom moved. All the others leave it out.", "The hull is built from a list of measured and predicted phases of these elements, in the same method. Most of those were relaxed by a learned potential and then loosely by DFT, which in a few left the potential's cell as it was.", "In our tests the cohesive energies of 22 transition metals missed by 0.4 eV per atom on average, and a compound carries its elements' errors in proportion.", "The states at the Fermi level are averaged over about 0.1 eV.", "The formation energy is relative to hcp Hf and fcc Al.", "The relaxed crystal is itself among the listed phases, one from the Materials Project."], "structure": {"cell": {"a": 4.062}, "sites": [["Hf", "1a", 0, 0, 0], ["Al", "3c", 0, 0.5, 0.5]], "relaxed_in": "r²SCAN", "before_relaxation": {"source": "a calculated one from the Open Quantum Materials Database", "space_group": "Pm-3m", "cell": {"a": 4.088}, "sites": [["Hf", "1a", 0, 0, 0], ["Al", "3c", 0, 0.5, 0.5]]}}, "values": {"formation_energy_eV_per_atom": -0.409, "energy_above_hull_meV_per_atom": 30, "cohesive_energy_eV_per_atom": 4.69, "band_gap_eV": 0.0, "states_at_fermi_level_per_eV_per_atom": 0.41, "unenhanced_sommerfeld_coefficient_mJ_per_K2_per_mol_of_atoms": 0.95, "density_g_per_cm3": 6.43, "volume_Å3_per_atom": 16.75, "magnetic_order": "none", "formation_energy_with_spin_orbit_eV_per_atom": -0.408, "band_gap_with_spin_orbit_eV": 0.0, "states_at_fermi_level_with_spin_orbit_per_eV_per_atom": 0.41, "dimensions_of_bonding": 3, "is_polar": false, "nearest_neighbours_Å": {"Hf–Al": 2.87}, "neighbours": {"Hf": "12 Al at 2.87 Å [cuboctahedron]", "Al": "4 Hf at 2.87 Å and 8 Al at 2.87 Å [cuboctahedron]"}, "lowest_mixture_of_other_formulas": [{"formula": "HfAl2", "space_group": "P6_3/mmc", "share_of_atoms": 0.75, "formation_energy_eV_per_atom": -0.512, "structure_is_from": "the Materials Project"}, {"formula": "Al", "share_of_atoms": 0.25}], "energy_above_that_mixture_meV_per_atom": -25}, "measured": ["Measured on HfAl3 (I4/mmm): band gap 0 eV (metallic, no gap).", "Measured on HfAl3 (I4/mmm): density 6.31 g/cm³ (X-ray).", "Measured on HfAl3 (I4/mmm): formation enthalpy -148 kJ/mol (powder, 300 K, high-temperature direct drop calorimetry).", "Measured on HfAl3 (I4/mmm): formation enthalpy -148 kJ/mol, or -0.384 eV per atom (give or take 0.021, at 300 K, by direct drop calorimetry)."], "notes_on_the_results": {"notes": ["The crystal lies 30 meV per atom above another structure of this formula, one from the Materials Project in space group I4/mmm. That structure has a formation energy of −0.439 eV per atom and 16.9 Å³ per atom, and is listed with 8 atoms in its primitive cell. On its own mesh of k-points, that structure's gap is zero in r²SCAN. The Materials Project or the COD lists a sample in that space group.", "No lower state came from starting with parallel or opposed spins."]}, "run_times": {"relaxation_and_ground_state": ["r²SCAN single point, 8 runs: from 4 s (4 atoms, 432 k-points, light settings) to 8 s (8 atoms, 216 k-points, spin-polarised, light settings) on 4 vCPUs (AMD EPYC), summing to 45 s.", "r²SCAN relaxation, 2 runs (4 atoms, 4 steps): 6 s (9×9×9 k-mesh) and 8 s (3,456 k-points) on 4 vCPUs (AMD EPYC).", "r²SCAN single point with band energies (4 atoms, 686 k-points, bands at 140 k-points): 4 s on 4 vCPUs (AMD EPYC).", "r²SCAN single point with density of states (4 atoms, 2,048 k-points): 5 s on 4 vCPUs (AMD EPYC).", "r²SCAN+SOC single point with density of states (4 atoms, 2,048 k-points): 6 s on 16 vCPUs (AMD EPYC).", "Together these used 6.1 vCPU-minutes."]}}